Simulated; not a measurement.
{"formula": "Ag3I2F", "space_group": "Cmcm", "property": "spin–orbit splittings at the band edges", "method": {"name": "r²SCAN with spin–orbit coupling", "program": "dft", "known_error": "In our tests on 11 semiconductors with no atom heavier than tellurium, r²SCAN's split-off energies were typically 5% under the measured ones (in Carrier and Wei, arXiv:cond-mat/0403409), while its gaps are usually too narrow, and its spin splittings have had only one test against measurement (Sakano et al., arXiv:1205.3005)."}, "notes": ["The bands, and so the gap, were made self-consistent with spin–orbit coupling, with no atom moved.", "The crystal has an inversion, which with time reversal keeps every level twofold, so no band's spins are split.", "Coordinates of k are in the reciprocal axes of the conventional cell.", "The remaining notes are on the crystal's structure and ground state.", "r²SCAN+rVV10 puts Cu's and Ag's filled d levels too high, so such a compound's gap is typically 1 to 2 eV too narrow, and can close."], "structure": {"cell": {"a": 14.571, "b": 7.084, "c": 5.957}, "sites": [["Ag", "4c", 0, 0.0364, 0.25], ["Ag", "8e", 0.3835, 0, 0], ["I", "8g", 0.1566, 0.8129, 0.25], ["F", "4c", 0, 0.351, 0.25]], "relaxed_in": "r²SCAN+rVV10", "starting_structure": "a calculated one from the Alexandria database"}, "values": {"r²SCAN_gap_without_the_coupling_eV": 1.95, "r²SCAN_gap_with_the_coupling_eV": 1.92, "valence_top_at": "near k = (1, 0.19, 0.01)", "conduction_bottom_at": "Γ", "valence_spin_splitting_meV": 0, "valence_spin_splitting_coefficient_α_eV_Å": 0, "conduction_spin_splitting_meV": 0, "conduction_spin_splitting_coefficient_α_eV_Å": 0}, "ground_state": {"method": "r²SCAN+rVV10", "program": "dft", "energy_above_hull_meV_per_atom": 37, "magnetic_order": "none"}, "notes_on_the_results": {"notes": ["Without the coupling, neither edge is a threefold level that lies clear of the other bands, so no split-off energy is given."]}, "run_times": {"this_property": ["r²SCAN single point, 2 runs (12 atoms): 13 s (120 k-points) and 15 s (36 k-points) on 4 vCPUs (Intel Xeon).", "r²SCAN single point with band energies, 2 runs (12 atoms, 36 k-points): 9 s (bands at 18 k-points) and 38 s (bands at 51 k-points) on 4 vCPUs (Intel Xeon).", "r²SCAN+SOC single point with band energies (12 atoms, 36 k-points, with a search for the band edges over many further k-points): 25 s on 16 vCPUs (Intel Xeon).", "Together these used 12 vCPU-minutes."]}}